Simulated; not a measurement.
{"material": "amorphous Si₃₉Hf₃₇Al₂₄ oxide", "nominal_atomic_percent": {"Al": 8.33, "Hf": 12.85, "O": 65.28, "Si": 13.54}, "how_its_cells_were_made": "The learned potential PET-MAD-S 1.6 cooled 6 melts of about 101 atoms (starting temperature 4100 to 4500 K) at 90 to 98 K/ps, with its pressure corrected to DFT's, to 45% of their starting temperature, and then to 300 K in a few ps. VASP, in r²SCAN+rVV10 without spin, then relaxed each glass's atoms and volume at 0 K. Springs kept the hot anions from pairing. So fast a quench leaves more disorder than a real glass has, and the composition may really crystallise or unmix.", "cell": "Number 4 of 6. One cell's values scatter about the glass's.", "atoms_in_the_cell": {"Al": 10, "Hf": 13, "O": 67, "Si": 13}, "structure": {"method": "A learned potential's quench, last relaxed in r²SCAN+rVV10 by our DFT code.", "cubic_cell_side_angstrom": 10.989, "positions_angstrom": {"Al": [[4.0, 2.65, 1.79], [9.01, 5.94, 7.05], [5.25, 10.2, 8.81], [7.06, 7.95, 10.12], [7.81, 0.55, 0.93], [0.69, 10.17, 7.37], [2.96, 5.98, 6.07], [10.9, 4.42, 0.06], [8.73, 5.14, 2.17], [5.88, 0.64, 3.59]], "Hf": [[4.47, 8.95, 4.87], [2.24, 6.65, 10.46], [5.65, 5.62, 0.49], [0.03, 1.02, 10.32], [8.34, 3.77, 10.0], [8.44, 10.83, 8.82], [6.21, 5.27, 7.87], [1.81, 8.26, 2.47], [1.42, 4.91, 2.92], [7.58, 7.37, 4.73], [5.16, 9.5, 1.31], [3.08, 3.42, 9.82], [4.59, 3.22, 5.93]], "O": [[3.31, 7.16, 8.79], [0.17, 1.33, 1.27], [6.83, 1.44, 2.41], [7.87, 10.98, 6.95], [7.92, 1.92, 8.84], [3.61, 2.2, 0.14], [8.55, 10.35, 1.98], [2.57, 8.43, 0.42], [1.52, 4.64, 10.45], [8.08, 4.75, 8.27], [4.45, 9.37, 7.47], [8.12, 6.47, 3.12], [7.63, 5.0, 0.62], [7.73, 2.37, 0.49], [6.29, 6.47, 9.44], [0.0, 9.36, 5.98], [6.54, 9.15, 5.53], [0.59, 4.27, 4.53], [8.74, 7.87, 10.53], [10.28, 0.41, 3.68], [0.59, 7.61, 3.98], [3.09, 5.7, 4.29], [1.51, 5.38, 6.72], [5.6, 9.92, 3.22], [3.31, 10.54, 4.77], [0.42, 7.27, 10.13], [6.22, 3.07, 7.05], [1.76, 9.02, 8.06], [10.5, 4.8, 1.77], [4.16, 9.84, 10.11], [5.54, 0.91, 8.56], [1.78, 6.44, 1.61], [2.66, 3.64, 2.28], [9.08, 0.32, 10.64], [1.79, 0.51, 7.14], [10.39, 10.82, 8.48], [9.47, 7.1, 5.61], [6.87, 9.42, 9.1], [1.52, 10.71, 10.39], [9.93, 4.62, 6.53], [6.01, 3.59, 9.44], [9.17, 8.95, 4.13], [3.22, 7.72, 6.18], [4.81, 5.95, 2.22], [6.35, 10.69, 0.45], [5.2, 4.24, 4.33], [7.79, 0.13, 4.34], [1.45, 2.18, 9.21], [4.38, 5.1, 6.76], [5.54, 3.55, 1.51], [3.42, 10.52, 1.4], [3.95, 5.19, 10.51], [5.49, 6.96, 4.52], [3.34, 2.81, 7.79], [10.16, 2.97, 10.37], [5.72, 0.75, 5.39], [3.07, 2.19, 5.27], [8.0, 3.72, 2.85], [4.3, 1.47, 3.15], [3.58, 8.3, 3.24], [1.71, 1.14, 3.33], [7.28, 6.23, 6.43], [9.73, 5.4, 10.19], [5.96, 7.75, 0.55], [0.75, 9.88, 2.19], [9.54, 7.14, 8.2], [0.79, 2.86, 6.76]], "Si": [[1.85, 2.02, 7.59], [4.69, 5.7, 3.79], [3.03, 1.01, 4.18], [0.49, 0.44, 2.57], [9.86, 7.0, 9.75], [7.03, 2.95, 1.86], [6.36, 2.26, 8.48], [2.8, 10.02, 10.98], [9.0, 10.46, 3.47], [3.15, 8.37, 7.73], [10.47, 8.24, 4.99], [0.43, 4.31, 6.14], [6.99, 10.73, 5.7]]}}, "density": {"method": "The volume that VASP's r²SCAN+rVV10 gave after the learned potential's quench.", "known_error": "It was 4% from the measured density (root mean square) in 45 oxide glasses and dense films.", "g_per_cm3": 5.04}, "thermal_conductivity": {"method": "Calculated by the harmonic theory of Allen and Feldman, in r²SCAN+rVV10 without spin, by our plane-wave PAW DFT code. That relaxed the cell's atoms again at its volume, to 0.003 eV/Å, and found its force constants by perturbation theory, at 500 eV and Γ. They were interpolated to 4×4×4 wavevectors, with the long-ranged forces of the Born charges. A mode's diffusivity sums its couplings to the others by the heat flux, and we gave that sum's delta function a Gaussian's standard deviation of 1.3 meV, which is four spacings of the lower half of the modes. The modes have Bose–Einstein statistics, and the structure is frozen at every temperature. Anharmonicity, the long free paths of sound waves, any electrons' heat and a film's interfaces are left out.", "known_error": "It usually reads low, and it failed its check on films. For about 55 bulk oxide glasses at room temperature, it gave a median 0.8 of the measured value, and 0.65 to 1.1 for eight in ten. About a quarter of those were measured as diffusivities, which we multiplied by our own heat capacities. For 19 oxide and nitride films the median was 0.8 too, but that range was 0.5 to 1.6, and it predicted the changes between one laboratory's films no better than assuming none. In–Zn and In–Ga–Zn oxides read 0.45 to 0.75, and no oxide of Hf or Zr could be checked. Other temperatures are nearly unchecked, and the cold values can be much lower still, as Si₃N₄'s was at 100 K.", "at_300_k_w_per_m_k": 0.716, "along_x_y_and_z_at_300_k_w_per_m_k": [0.746, 0.719, 0.683], "by_temperature_w_per_m_k": {"100 K": 0.366, "150 K": 0.498, "200 K": 0.593, "250 K": 0.664, "300 K": 0.716, "400 K": 0.786, "500 K": 0.828, "600 K": 0.855}}, "dielectric_response": {"method": "Perturbation theory in r²SCAN+rVV10 by our DFT code, on a shifted 2×2×2 mesh, with the ions' part from the harmonic modes at Γ. One soft mode can dominate that part in a cell.", "known_error": "These weren't themselves checked against measurements. In 356 oxide cells both constants were a median 2% above those of a method in VASP, whose static constant erred by about 25% against measured oxides. That one was 1.6 to 1.8 times too high for five of nine films with much La or Zr, and only 0.4 to 0.6 of the four highest measured constants, those of Nb₂O₅, SrTa₂O₆, LaLuO₃ and a bismuth borate.", "electronic_dielectric_constant": 3.04, "static_dielectric_constant": 10.3, "mean_born_charges_e": {"Al": 2.88, "Hf": 4.55, "O": -1.97, "Si": 3.38}}, "run_times": ["r²SCAN+rVV10 relaxation, perturbation theory with a field and Allen–Feldman sums in our DFT code (103 atoms): 593 s on 16 vCPUs (AMD EPYC)."]}